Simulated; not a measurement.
{"formula": "CdMnIn4S8", "space_group": "P-4", "property": "refractive index and optical absorption", "method": {"name": "r²SCAN+rVV10 by independent particles, moved to HSE06's gap, without excitons, local fields, phonons or spin–orbit coupling", "program": "dft", "known_error": "We have no test on magnets, and in our tests on 54 other crystals with direct gaps over 1.2 eV, it missed the refractive index measured below the gap by 3% on average."}, "notes": ["In a magnet one shift for all transitions is crude, and those within an ion's own shell, which colour many such crystals, are missing.", "Spin–orbit coupling, which is left out, may change the gap and this spectrum.", "The onsets share the error of HSE06's gap. In our tests on eight chalcogenides of divalent manganese, HSE06 missed the measured gap by 0.3 eV on average, and was about 1 eV too narrow in the one oxide.", "The remaining notes are on the crystal's structure and ground state.", "Without a U, the gap in r²SCAN+rVV10 of a compound with moments on an open d shell can be several times too narrow.", "r²SCAN+rVV10 can choose the wrong magnetic order, or give one to a crystal that really has none."], "caution": "Some of these results are doubtful; see the notes after them.", "values": {"refractive_index_at_long_wavelengths": 2.33, "electronic_permittivity": 5.42, "refractive_index_at_589_nm": 2.47, "refractive_index_at_589_nm_by_polarisation": {"across c": 2.48, "along c": 2.46}, "birefringence_at_long_wavelengths": 0.015, "birefringence_at_589_nm": 0.02, "abbe_number": null, "onset_of_direct_absorption_at_1_per_μm_eV": 2.63, "onset_above_band_gap_eV": 0.04, "onset_of_direct_absorption_at_10_per_μm_eV": 3.59, "direct_absorption_at_589_nm_per_μm": 0, "efficiency_of_an_ideal_solar_cell_0.5_μm_thick_by_direct_absorption_percent": 9.9}, "structure": {"cell": {"a": 5.612, "c": 11.108}, "sites": [["Cd", "1a", 0, 0, 0], ["Mn", "1d", 0.5, 0.5, 0.5], ["In", "1b", 0, 0, 0.5], ["In", "1c", 0.5, 0.5, 0], ["In", "2g", 0, 0.5, 0.252], ["S", "4h", 0.238, 0.2713, 0.8634], ["S", "4h", 0.2411, 0.7328, 0.6286]], "relaxed_in": "r²SCAN+rVV10", "starting_structure": "a calculated one, made by putting other elements into a structure from the Materials Project or the Crystallography Open Database and relaxing it with the learned potential PET-OMat"}, "ground_state": {"method": "r²SCAN+rVV10", "program": "dft", "energy_above_hull_meV_per_atom": 60, "magnetic_order": "antiferromagnetic"}, "notes_on_the_results": {"notes": ["Every transition is moved up by 0.75 eV, which makes the least direct gap 2.58 eV, as in HSE06. That is also its band gap.", "The transition across r²SCAN+rVV10's least direct gap is allowed: its Kane energy 2|p|²/m is 2.89 eV, as a mean over polarisations (2.4 across c and 3.9 along c). That is summed over the 2 transitions within about 0.03 eV of the lowest. Another strong transition lies only 0.10 eV higher, and isn't counted.", "Some polarisation reaches 1 per μm at 2.60 eV, and at 2.69 eV all of them do, a spread of 0.09 eV. By axis, it is first reached at 2.65 eV across c and 2.60 eV along c.", "Up to 10 eV, the mean ε₂, smoothed by 0.1 eV, has a peak of 8.1 at 7.1 eV.", "The mean index rises by 0.1673 from 656 to 486 nm, for an Abbe number of 8.8, which doesn't count, since the crystal absorbs at or near those wavelengths.", "Sunlight (AM1.5G) offers 5.3 mA/cm² above the band gap of 2.58 eV, of which a film 500 nm thick on a mirror, with no reflection at its front, absorbs 4.7. With only the radiative loss of a perfect absorber with that gap, a film's efficiency would be 9.9%.", "The order of its spins splits polarisations that the given structure makes alike, so the spread of the onsets is unsure, and the birefringence may owe something to that order."]}, "run_times": {"this_property": ["HSE06 single point with band energies (28 atoms, 12 k-points, bands at 3 k-points, spin-polarised): 97 s on 32 vCPUs (Intel Xeon).", "r²SCAN+rVV10 single point with independent-particle optics (28 atoms, 64 k-points, 272 bands, k·p interpolation between the k-points, spin-polarised): 4.8 min on 16 vCPUs (Intel Xeon).", "r²SCAN+rVV10 single point with independent-particle optics (28 atoms, 64 k-points, 1 k-point for the optics, 59 empty bands, spin-polarised): 2.7 min on 16 vCPUs (Intel Xeon).", "Together these used 2.9 vCPU-hours."]}}